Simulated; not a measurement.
{"formula": "CdS", "space_group": "P6_3mc", "property": "a dopant's or impurity's charge states, levels and formation energy", "of": {"defect": "interstitial B"}, "series": ["Guests between the atoms in CdS (P6_3mc)", "B between the atoms in different crystals"], "results": {"r²SCAN+rVV10": {"method": {"name": "r²SCAN+rVV10 supercell at one k-point, searched from several starting structures in PBEsol, corrected for its size, and set against HSE06's band edges, with the energies of the states that are stable or nearly so from a larger supercell of 96 atoms", "program": "VASP 6.6.1 for the supercells and the alignment of the band edges, and our DFT code for the host's permittivities, gap in HSE06 and competing phases, with our own scripts for the search, the relaxations and the size correction", "known_error": "As it's run here, against 10 measured levels of interstitials (all in Si or Ge), this method was 0.08 eV off on average, or 7% of the gap (18% at worst), where guessing mid-gap is 27% off. Any that it didn't find in the gap (2) count as at its edge. That passed our mark. The tests of the method as it's run here weren't blind: the calculation, and our rules for which values count, were refined after results on those cases had been seen, though nothing was fitted to them. Formation energies were checked only for 8 interstitial 3d metals in Si, and were 0.43 eV (16%) from measured ones on average, and mostly too low.", "formation_energies": "They are VASP's, all lowered by 0.06 eV, which is our DFT code's difference from it on single points at a charge of +3, each with its own elements. That is because VASP's PAW files here are lighter."}, "values": {"host_band_gap_in_HSE06_eV": 2.23, "stable_charges": [3, 1, 0], "transition_levels": [{"charges": "+3/+1", "above_valence_band_eV": 1.28, "below_conduction_band_eV": 0.95}, {"charges": "+1/0", "above_valence_band_eV": 2.0, "below_conduction_band_eV": 0.23}], "formation_energy_with_fermi_level_at_valence_band_top_eV": {"+3": -0.74, "+1": 1.82, "0": 3.82, "-1": 6.3}, "formation_energy_with_fermi_level_in_mid_gap_eV": 2.6, "growth_for_these_energies": {"favours_the_defect": "most", "chemical_potentials_from_elements_at_0_K_eV": {"B": -0.11}, "in_equilibrium_with": ["elemental Cd", "solid B₆S from our own calculations"]}, "unpaired_electrons": {"+3": 0, "+1": 0, "0": 1}}, "bader_charges": {"method": "Bader's partition of r²SCAN+rVV10's density in our DFT code, on VASP's structures and spins, in units of e. They are usually much smaller than formal charges.", "by_the_cell's_charge": {"+3": {"guest": 1.73, "nearest_neighbours": [{"element": "S", "count": 3, "mean_charge": -1.09, "in_the_perfect_crystal": -0.94}]}, "+1": {"guest": 0.8, "nearest_neighbours": [{"element": "S", "count": 1, "mean_charge": -1.22, "in_the_perfect_crystal": -0.94}]}, "0": {"guest": 0.49, "nearest_neighbours": [{"element": "S", "count": 1, "mean_charge": -1.18, "in_the_perfect_crystal": -0.94}]}}}, "second_code": {"method": "Our DFT code repeated the stable states in r²SCAN+rVV10 as single points on VASP's structures and spins, with its own PAW files and its own energies of the elements. It then searched each for a lower electronic state, with the spin free and the atoms held. The structures, the band edges, any change in a larger supercell and any hydrogen-like estimate are taken from the first calculation, so those aren't checked.", "levels_above_valence_band": {"(+3/+1)": {"VASP_eV": 1.28, "dft_eV": 1.31, "difference_as_percent_of_the_gap": 1.2}, "(+1/0)": {"VASP_eV": 2.0, "dft_eV": 2.01, "difference_as_percent_of_the_gap": 0.7}}, "formation_energy_from_the_elements_in_mid_gap": {"VASP_eV": 2.55, "dft_eV": 2.5, "difference_as_percent": -2.2}, "search_by_charge": {"+3": "It found no state more than 0.05 eV lower.", "+1": "It found no state more than 0.05 eV lower.", "0": "It found no state more than 0.05 eV lower."}}, "g0w0": {"method": "Our DFT code ran G₀W₀ from r²SCAN, without spin–orbit coupling, on the host's own cell, with a k-mesh of 4×4×3, and on the defect's closed shells, with the supercell's 48 sites and one k-point. A closed shell's quasiparticle gives the level with the atoms held, and our own code corrects that for the cell's size, taking its charge as a point. VASP's energy of the relaxation that follows is added where an electron leaves, and subtracted where one arrives. A level that takes several electrons at once is the mean of its steps. These levels weren't converged in the cell's size or checked against measurements, and a d or f level can depend strongly on the functional from which G₀W₀ starts.", "host's_gap_eV": 2.5, "levels": {"(+1/0)": {"r²SCAN+rVV10's_level_as_percent_of_HSE06's_gap": 90, "doubt": "Our DFT code warned of this quasiparticle, or it mixes several of r²SCAN's orbitals.", "G₀W₀'s_level_above_its_valence_band_eV": 2.33, "as_percent_of_its_gap": 93, "steps": [{"from_charge": 1, "to_charge": 0, "G₀W₀'s_level_with_the_atoms_held_eV": 3.1, "r²SCAN+rVV10's_relaxation_energy_eV": 0.74, "change_in_a_larger_supercell_eV": -0.03}]}}}}, "HSE06": {"method": {"name": "HSE06 supercell at one k-point, with the atoms relaxed from where r²SCAN+rVV10 left them after a search in PBEsol, and corrected for its size, with r²SCAN+rVV10's changes of energy in a larger supercell of 96 atoms", "program": "Our DFT code, after the semilocal runs in VASP 6.6.1, with our own scripts for the search, the relaxations and the size correction", "known_error": "As it's run here, against 9 measured levels of interstitials (all in Si or Ge), this method was 0.13 eV off on average, or 12% of the gap (28% at worst), where guessing mid-gap is 26% off. Any that it didn't find in the gap (2) count as at its edge. That missed our pass mark, since it lacked over a fifth of the levels. It gave no value for 1 more. The tests of the method as it's run here weren't blind: the calculation, and our rules for which values count, were refined after results on those cases had been seen, though nothing was fitted to them."}, "values": {"host_band_gap_eV": 2.23, "stable_charges": [3, 1, 0], "transition_levels": [{"charges": "+3/+1", "above_valence_band_eV": 1.48, "below_conduction_band_eV": 0.74}, {"charges": "+1/0", "above_valence_band_eV": 2.12, "below_conduction_band_eV": 0.11}]}}, "DD-RSH-CAM": {"method": {"name": "DD-RSH-CAM supercell at one k-point, with the atoms relaxed from where r²SCAN+rVV10 left them after a search in PBEsol, and corrected for its size, with r²SCAN+rVV10's changes of energy in a larger supercell of 96 atoms", "program": "Our DFT code, after the semilocal runs in VASP 6.6.1, with our own scripts for the search, the relaxations and the size correction", "known_error": "As it's run here, against 9 measured levels of interstitials (all in Si or Ge), this method was 0.23 eV off on average, or 20% of the gap (54% at worst), and mostly too high, where guessing mid-gap is 26% off. Any that it didn't find in the gap (2) count as at its edge. That missed our pass mark, since it lacked over a fifth of the levels. It gave no value for 1 more. The tests of the method as it's run here weren't blind: the calculation, and our rules for which values count, were refined after results on those cases had been seen, though nothing was fitted to them."}, "values": {"host_band_gap_eV": 2.81, "stable_charges": [3, 1, 0], "transition_levels": [{"charges": "+3/+1", "above_valence_band_eV": 1.85, "below_conduction_band_eV": 0.96}, {"charges": "+1/0", "above_valence_band_eV": 2.55, "below_conduction_band_eV": 0.26}]}}}, "agreement": "The functionals r²SCAN+rVV10, HSE06 and DD-RSH-CAM agree that this defect can turn positive (a donor level), and that it is stable at a charge of +3, +1 and 0. A level counts here however deep it is, and needn't dope the crystal. Of the levels that can be compared, (+3/+1) differs most: r²SCAN+rVV10, HSE06 and DD-RSH-CAM put it 57%, 66% and 66% of the way up their gaps, and differ by 9% of the gap. These results aren't independent: the hybrids start from r²SCAN+rVV10's structures and spins, or from each other's, and try no other charge, and r²SCAN+rVV10 takes HSE06's band edges.", "formation_energy_from_the_elements_in_mid_gap": {"about": "The guest comes from its element at 0 K, and any atom that it replaces returns to its own, so no compound limits their chemical potentials. The Fermi level is in the middle of HSE06's gap, and each method has its own lowest charge there. The elements have r²SCAN's structures and magnetic orders in each method, but for weak moments and moves worth under 0.05 eV, and any change that r²SCAN found in a larger supercell is added in each. Unless it's noted otherwise, the r²SCAN and rev-vdW-DF2 values are VASP's, shifted by our DFT code's difference from it on single points in r²SCAN. The HSE06 value comes from the same code and supercells as its levels, with no dispersion forces. The rev-vdW-DF2 value comes from single points in VASP on r²SCAN's structures and spins, at each charge within 0.5 eV of the lowest in r²SCAN. HSE06's and rev-vdW-DF2's formation energies haven't been checked against measurements.", "r²SCAN+rVV10": {"program": "VASP, shifted towards our DFT code", "charge": 3, "energy_eV": 2.5}, "HSE06": {"program": "our DFT code", "charge": 3, "energy_eV": 2.29, "by_charge_with_fermi_level_at_valence_band_top_eV": {"+3": -1.05, "+1": 1.92, "0": 4.04}}, "rev-vdW-DF2": {"program": "VASP, shifted towards our DFT code", "charge": 3, "energy_eV": 2.44}, "agreement": {"on_the_sign": "they agree", "spread_eV": 0.21, "spread_as_percent_of_the_mean_size": 9}}, "explaining_quantities": {"about": "These are for the first supercell, and the charges that came out stable, except those whose energy is only an estimate. Each functional relaxes from the last one's structure, and stops once it's predicted to gain under 8 meV more (16 in r²SCAN, after its first step), so distances may be a few hundredths of an Å off its own minimum, or still the last one's. One k-point can split bonds that should be equal, by as much as 6% for a soft centre in a narrow gap, and so a splitting of that size doesn't show a real distortion. A guest's move off its site may be false too. Orbitals are Kohn–Sham ones at the supercell's one k-point, which misses the band edges, and count from that functional's own valence-band top with no correction for the cell's charge, so they aren't transition levels. The nearest atoms needn't all be bonded.", "host_band_edges_on_r²SCAN+rVV10's_structure_with_the_mean_potentials_aligned": {"r²SCAN+rVV10": {"valence_band_top_eV": 0.0, "conduction_band_bottom_eV": 1.6}, "HSE06": {"valence_band_top_eV": -0.38, "conduction_band_bottom_eV": 1.85}}, "host_static_permittivity_in_r²SCAN_principal_values": [8.5, 8.5, 9.1], "r²SCAN+rVV10": {"moments_and_shares": "within VASP's atomic spheres", "by_charge": {"+3": {"nearest_atoms_Å": {"S": [1.84, 1.84, 1.84], "Cd": [2.98]}, "largest_move_of_a_host_atom_Å": 0.58, "the_cell's_moment_μB": 0, "highest_filled_orbital": {"eV": -0.26, "percent_on_the_guest": 0}, "lowest_empty_orbital": {"eV": 2.38, "percent_on_the_guest": 4}}, "+1": {"nearest_atoms_Å": {"S": [1.67], "Cd": [2.2, 3.03, 3.16]}, "largest_move_of_a_host_atom_Å": 1.3, "the_cell's_moment_μB": 0, "highest_filled_orbital": {"eV": -0.21, "percent_on_the_guest": 2}, "lowest_empty_orbital": {"eV": 2.41, "percent_on_the_guest": 23}}, "0": {"no_atom_moved_in_this_functional": true, "nearest_atoms_Å": {"S": [1.72], "Cd": [2.22, 2.3, 3.09]}, "largest_move_of_a_host_atom_Å": 1.4, "the_cell's_moment_μB": 1, "moment_on_the_guest_μB": 0.19, "highest_filled_orbital": {"eV": 1.44, "percent_on_the_guest": 26}, "lowest_empty_orbital": {"eV": 2.31, "percent_on_the_guest": 19}}}}, "HSE06": {"moments_and_shares": "Hirshfeld's and Voronoi's, in our DFT code", "by_charge": {"+3": {"nearest_atoms_Å": {"S": [1.83, 1.84, 1.84], "Cd": [2.98]}, "largest_move_of_a_host_atom_Å": 0.59, "the_cell's_moment_μB": 0, "highest_filled_orbital": {"eV": -0.27, "percent_on_the_guest": 0}, "lowest_empty_orbital": {"eV": 3.05, "percent_on_the_guest": 3}}, "+1": {"nearest_atoms_Å": {"S": [1.66], "Cd": [2.21, 3.05, 3.17]}, "largest_move_of_a_host_atom_Å": 1.27, "the_cell's_moment_μB": 0, "highest_filled_orbital": {"eV": -0.23, "percent_on_the_guest": 2}, "lowest_empty_orbital": {"eV": 3.11, "percent_on_the_guest": 13}}, "0": {"nearest_atoms_Å": {"S": [1.72], "Cd": [2.23, 2.32, 3.12]}, "largest_move_of_a_host_atom_Å": 1.38, "the_cell's_moment_μB": 1, "moment_on_the_guest_μB": 0.27, "highest_filled_orbital": {"eV": 1.56, "percent_on_the_guest": 30}, "lowest_empty_orbital": {"eV": 2.96, "percent_on_the_guest": 24}}}}, "DD-RSH-CAM": {"moments_and_shares": "Hirshfeld's and Voronoi's, in our DFT code", "by_charge": {"+3": {"nearest_atoms_Å": {"S": [1.83, 1.83, 1.84], "Cd": [2.98]}, "largest_move_of_a_host_atom_Å": 0.59, "the_cell's_moment_μB": 0, "highest_filled_orbital": {"eV": -0.3, "percent_on_the_guest": 0}, "lowest_empty_orbital": {"eV": 3.64, "percent_on_the_guest": 3}}, "+1": {"nearest_atoms_Å": {"S": [1.66], "Cd": [2.23, 3.05, 3.17]}, "largest_move_of_a_host_atom_Å": 1.28, "the_cell's_moment_μB": 0, "highest_filled_orbital": {"eV": -0.24, "percent_on_the_guest": 2}, "lowest_empty_orbital": {"eV": 3.73, "percent_on_the_guest": 12}}, "0": {"nearest_atoms_Å": {"S": [1.72], "Cd": [2.24, 2.33, 3.12]}, "largest_move_of_a_host_atom_Å": 1.38, "the_cell's_moment_μB": 1, "moment_on_the_guest_μB": 0.28, "highest_filled_orbital": {"eV": 1.7, "percent_on_the_guest": 32}, "lowest_empty_orbital": {"eV": 3.65, "percent_on_the_guest": 22}}}}}, "structure": {"host": {"relaxed_in": "r²SCAN+rVV10", "relaxed_by": "our DFT code", "cell": {"a": 4.144, "c": 6.736}, "sites": [["Cd", "2b", "1/3", "2/3", 0], ["S", "2b", "1/3", "2/3", 0.3768]], "starting_structure": "a measured one from the Crystallography Open Database"}, "defect_in_r²SCAN+rVV10": {"supercell_vectors_Å": [[8.287, 0.0, -6.736], [-4.144, 7.177, -6.736], [4.144, 7.177, 6.736]], "the_16_nearest_atoms_from_the_guest_by_charge_Å": {"+3": [["S", -1.59, -0.92, 0.06], ["S", 1.59, -0.91, 0.07], ["S", 0.0, 1.84, 0.07], ["Cd", 0.01, -2.76, 1.13], ["Cd", -2.4, 1.37, 1.13], ["Cd", 2.4, 1.39, 1.13], ["Cd", -0.05, 2.33, -2.53], ["Cd", 2.03, -1.17, -2.53], ["Cd", -2.05, -1.22, -2.53], ["S", 2.06, 1.21, -3.26], ["S", -2.13, 1.17, -3.27], ["S", 0.0, -2.44, -3.27], ["S", 2.07, 1.19, 3.55], ["S", -2.11, 1.19, 3.55], ["S", -0.03, -2.43, 3.56], ["Cd", -0.02, 2.36, 4.28]], "+1": [["S", -1.27, -0.83, -0.69], ["Cd", 1.8, 1.03, 0.73], ["Cd", -2.7, 1.12, 0.77], ["Cd", -0.32, -3.04, 0.79], ["Cd", -0.26, -0.19, -3.24], ["S", 1.81, 3.39, -0.17], ["S", 3.86, -0.17, -0.13], ["S", 1.87, 1.01, 3.25], ["Cd", -0.2, -0.17, 4.02], ["S", -2.32, 0.98, 3.21], ["S", -2.34, 3.38, -0.17], ["S", 1.86, 1.03, -3.53], ["S", -0.27, -2.58, 3.22], ["S", 1.82, -3.79, -0.21], ["S", -2.4, 1.04, -3.6], ["S", -0.25, -2.65, -3.58]], "0": [["S", 1.35, -0.02, -1.06], ["Cd", -1.68, -1.31, 0.59], ["Cd", 0.07, 2.19, 0.73], ["Cd", 2.58, -1.6, 0.62], ["Cd", 0.24, -0.33, -3.42], ["S", -3.85, -0.25, -0.31], ["S", 0.22, 2.17, 3.24], ["S", -1.9, 3.42, -0.28], ["S", -1.87, -1.49, 3.14], ["Cd", 0.17, -0.26, 3.94], ["S", 2.21, 3.31, -0.24], ["S", 2.26, -1.45, 3.08], ["S", -1.85, -3.75, -0.21], ["S", 0.18, 2.16, -3.75], ["S", -1.9, -1.5, -3.72], ["Cd", -3.91, 2.11, 0.55]]}}}, "notes": {"on all the methods": ["Charges from +3 to −1 were calculated, in a supercell of 48 atoms whose images lie 10.7 Å apart. There, at one mean-value k-point, away from Γ, VASP relaxed 93 defect structures with PBEsol, and then, with r²SCAN+rVV10, the best at each charge that the defect held. A relaxation stops, often at its first step in the second functional, once it is predicted to gain under 4 meV more in the first or 8 meV in the second (16 after its first step), and that gain is counted. One that runs out of steps may have up to 50 meV left. The size correction (after Kumagai and Oba) uses a static permittivity of 8.5 to 9.1 by axis. Of the structures in PBEsol, 40 began from random places, at charges of +3, +1, 0 and −1, and three of these came to no usable end. Where PBEsol left other forms near the best there, the lowest few were relaxed in r²SCAN+rVV10 too. Last, nine in PBEsol began from the best structure of a nearby charge. That stage, with its finds carried to nearby charges, lowered the first supercell's own state by 0.21 eV at −1. Since the first supercell's size can decide between close structures, four more of them, at charges of +1 and 0, were relaxed in r²SCAN+rVV10 in a larger one too. So was one that came of relaxing a winner's structure at a nearby charge in the first supercell, at a charge of 0. For the charge +1 such a structure lies 0.23 eV (10% of HSE06's gap) below the earlier choice there, and 0.06 eV above it in the first supercell. It takes that one's place in both cells. A structure that was replaced didn't go on to the hybrids, in which it could be the lower.", "At a charge of +3 at least one starting structure didn't settle, or moved atoms too far out for this cell, and is left out.", "Only its likeliest places and some random ones were calculated, so a lower one may have been missed.", "A guest that takes a host atom's site, and leaves that atom between the others, can count as this defect too, but the search often misses such forms. The values aren't compared with those of the two as separate defects, which may cost less.", "Only the nearest neighbours are listed, so longer bonds may be left out.", "Every value leaves out spin–orbit coupling, which in r²SCAN+rVV10 hardly changes the host's gap.", "The host was relaxed with its symmetry kept. On a coarser k-mesh that both codes took, VASP's gap with the supercell's PAW files differs from our DFT code's in HSE06 by −0.007 eV (−0.3%), and in DD-RSH-CAM by +0.011 eV (+0.4%).", "DD-RSH-CAM's share of exact exchange comes from the electronic permittivity in r²SCAN, and wasn't made self-consistent. Fitted to the screening in the random-phase approximation on r²SCAN's bands, its inverse range is 1.25 Å⁻¹.", "The search can still miss a lower structure. In 91 settled defects of a random sample, twelve further random starting structures at each charge that they held lowered the least energy at some Fermi level by over 0.1 eV in 11, in r²SCAN's first supercell. The median of those falls was 0.4 eV (17% of the gap), and the largest 1.9 eV. Counting unstable charges too, 27 of 424 states fell by over 0.1 eV. This record's values include no such further random structures.", "At a charge of −1, the stage with random starts replaced the search's earlier state, for a gain of under 0.5 eV. That earlier state didn't go on to any larger supercell or hybrid, where it could be the lower. ", "To scale any error here, 0.1 eV is 4.5% of this crystal's gap in HSE06. The tests and other runs of ours that the methods' notes cite mostly used earlier builds of the programs."], "on r²SCAN+rVV10": ["Aligned by the mean electrostatic potential, HSE06's valence-band top lies 0.38 eV below r²SCAN+rVV10's, and its conduction-band bottom 0.25 eV above r²SCAN+rVV10's, whose gap is 1.60 eV with the supercell's settings. Unless it is said below, a deep level stays put while those edges move, so its depth changes by that edge's shift.", "With r²SCAN+rVV10, VASP also relaxed the states that are stable or nearly so in a larger supercell, of 96 atoms whose images lie 13.5 Å apart, and corrected them likewise. That changed their energies by +0.15 eV at +3, +0.10 eV at +2, +0.09 eV at +2 with the electron trapped, +0.01 eV at +1, −0.02 eV at 0 and +0.06 eV at −1. The results include those changes, while the structures and the relaxation that follows a capture are the first cell's. Any other charge takes the change of the nearest one that was repeated without a trapped carrier, or of that one's earlier structure where the larger cell chose another. Counting from the valence-band top, and with the structures that the larger cell chose, the first cell alone gave (+3/+1) at 1.36 eV; (+1/0) at 2.03 eV. A still larger cell might move the formation energy by up to as much again, either way.", "The level (+3/+1) takes more than one electron at once (negative U), and there the charge +2 lies 0.48 eV higher with its electron self-trapped (and its self-interaction taken out). No negative state was found to be stable in the gap (though the crossing (0/−1) lies only 0.25 eV inside the conduction band).", "At a charge of +3, it has 3 S at 1.84 Å. At a charge of +1, it has 1 S at 1.67 Å, and one S atom has moved 1.3 Å away from it. At a charge of 0, with one unpaired electron and 71% of the atoms' spin on one B, one S and one Cd, it has 1 S at 1.72 Å, and one S atom has moved 1.4 Å away from it.", "At a charge of −1 it or the atoms near it can rearrange, but the best such structure that was found misses being stable by 0.25 eV where it comes nearest: it has 1 S at 1.78 Å, and one S atom has moved 1.6 Å away from it.", "From its element at 0 K, whatever else that would form, it costs 0.11 eV less.", "The following capture's numbers are only for information, and aren't settled, since one of its two states is never stable. At a charge of +2 the defect can capture a hole from the valence-band top, which frees 1.76 eV. The atoms then move, by 5.5 amu^½ Å in mass-weighted distance, and give 0.78 eV to phonons, so the emission peaks at 0.98 eV. Of that relaxation, 0.19 eV is the correction for the cell's size, mostly for the ions' polarisation beyond it. The motion and its forces are only those within the cell. By the forces that set off that motion, the phonons' mean energy is 46 meV, and so the Huang–Rhys factor is 17. That makes the band 0.44 eV wide at half its height in the cold, and 0.53 eV at 300 K. The two states' parabolas cross 0.31 eV up, which is the classical barrier to capture without light. Any error in HSE06's gap passes into these energies. This capture is at the level (+3/+2), 1.76 eV above the valence-band top and 0.47 eV below the conduction-band bottom. That isn't among the levels above, since the state at a charge of +2 misses being stable by 0.48 eV where it comes nearest. In that state the electron traps itself. 44% of its orbital is on one B, with 25% in all on three S nearby. The B's 3 bonds to S, of 1.84 Å, lengthen by 0.08 Å. The B moves 0.33 Å out of the plane of those three.", "With the Fermi level at the valence-band top, the formation energy is 1.02 eV at a charge of +2. By these runs that charge is never stable.", "With the Fermi level less than 0.25 eV above the valence-band top its energy is below zero, so it would form until it had pushed the Fermi level back.", "The size correction reaches 1.6 eV in the first supercell, so the energy at a charge of +3 is less sure.", "The chemical potentials rest on energies at 0 K in r²SCAN+rVV10, by our DFT code, of the elements, the host and any competing phases, each relaxed within its symmetry and searched for lower magnetic states in small cells. Those phases were picked from lists of known and predicted crystals by earlier calculations and learned potentials' estimates, so one may have been missed. Unmeasured cells that seem to be only the host with a little of the guest weren't counted.", "The potentials depend on a compound of which our lists have no measured structure. If it isn't really so stable, the defect would usually cost less."], "on HSE06": ["Our DFT code then relaxed the perfect cell and six of the defect's structures in HSE06, on the same lattice but without dispersion forces. The perfect cell's atoms hardly moved. The valence-band top and the gap of 2.23 eV are HSE06's by our DFT code for the crystal's own cell, whose atoms were relaxed likewise, but on a k-mesh and with its symmetry kept. That hardly changed the gap.", "At each structure's end our DFT code searched for a lower electronic state, with the net spin free. The atoms were held in that search, so it can miss a state that is lower only once they have moved. For the states that count it found none more than 0.03 eV lower.", "With r²SCAN+rVV10, VASP also relaxed the states that are stable or nearly so in a larger supercell, of 96 atoms whose images lie 13.5 Å apart, and corrected them likewise. That changed their energies by +0.15 eV at +3, +0.09 eV at +2, +0.01 eV at +1, −0.02 eV at 0 and +0.06 eV at −1. HSE06 wasn't run in that cell, and its energies at those charges are given the same changes. Any other charge takes the change of the nearest one that was repeated without a trapped carrier, or of that one's earlier structure where the larger cell chose another. Where its own electron is spread and not trapped, that state takes the change of the one without it.", "As the Fermi level rises through the gap, the defect's charge goes from +3 to +1, then 0. (+3/+1) lies 1.48 eV above the valence-band top and 0.74 eV below the conduction-band bottom. It takes more than one electron at once (negative U), and there the charge +2 lies 0.51 eV higher. (+1/0) lies 2.12 eV above the valence-band top and 0.11 eV below the conduction-band bottom. No negative state was found to be stable in the gap (though the crossing (0/−1) lies only 0.34 eV inside the conduction band).", "Counting from the valence-band top, the study from r²SCAN+rVV10's energies, in the same gap, has (+3/+1) at 1.28 eV; (+1/0) at 2.00 eV.", "At a charge of +3, it has 3 S at 1.84 Å. At a charge of +1, it has 1 S at 1.66 Å, and one S atom has moved 1.3 Å away from it. At a charge of 0, with one unpaired electron and 68% of the atoms' spin on one B, one S and one Cd, it has 1 S at 1.72 Å, and one S atom has moved 1.4 Å away from it.", "At a charge of −1 it can rearrange, but the best such structure that was found misses being stable by 0.34 eV where it comes nearest: it has 1 S at 1.78 Å, and one S atom has moved 1.6 Å away from it.", "The defect's own relaxation in HSE06 gained 0.01 eV at +3, 0.03 eV at +2, 0.01 eV at +1, 0.01 eV at 0 and 0.01 eV at −1."], "on DD-RSH-CAM": ["Our DFT code then relaxed the perfect cell and six of the defect's structures in DD-RSH-CAM, on the same lattice but without dispersion forces. The perfect cell's atoms hardly moved. The valence-band top and the gap of 2.81 eV are DD-RSH-CAM's by our DFT code for the crystal's own cell, whose atoms were relaxed likewise, but on a k-mesh and with its symmetry kept. That hardly changed the gap. DD-RSH-CAM's share of exact exchange falls from 100% at short range to 18% at long range, which is the inverse of the crystal's electronic permittivity, and is half way between at 0.4 Å.", "At each structure's end our DFT code searched for a lower electronic state, with the net spin free. The atoms were held in that search, so it can miss a state that is lower only once they have moved. For the states that count it found none more than 0.03 eV lower.", "With r²SCAN+rVV10, VASP also relaxed the states that are stable or nearly so in a larger supercell, of 96 atoms whose images lie 13.5 Å apart, and corrected them likewise. That changed their energies by +0.15 eV at +3, +0.09 eV at +2, +0.01 eV at +1, −0.02 eV at 0 and +0.06 eV at −1. DD-RSH-CAM wasn't run in that cell, and its energies at those charges are given the same changes. Any other charge takes the change of the nearest one that was repeated without a trapped carrier, or of that one's earlier structure where the larger cell chose another. Where its own electron is spread and not trapped, that state takes the change of the one without it.", "As the Fermi level rises through the gap, the defect's charge goes from +3 to +1, then 0. (+3/+1) lies 1.85 eV above the valence-band top and 0.96 eV below the conduction-band bottom. It takes more than one electron at once (negative U), and there the charge +2 lies 0.47 eV higher. (+1/0) lies 2.55 eV above the valence-band top and 0.26 eV below the conduction-band bottom. No negative state was found to be stable in the gap (though the crossing (0/−1) lies only 0.22 eV inside the conduction band).", "Counting from the valence-band top, the study from r²SCAN+rVV10's energies, in HSE06's gap of 2.2 eV, has (+3/+1) at 1.28 eV; (+1/0) at 2.00 eV. That puts (+3/+1) 0.94 eV and (+1/0) 0.23 eV below HSE06's conduction-band bottom.", "At a charge of +3, it has 3 S at 1.83 Å. At a charge of +1, it has 1 S at 1.66 Å, and one S atom has moved 1.3 Å away from it. At a charge of 0, with one unpaired electron and 69% of the atoms' spin on one B, one S and one Cd, it has 1 S at 1.72 Å, and one S atom has moved 1.4 Å away from it.", "At a charge of −1 it can rearrange, but the best such structure that was found misses being stable by 0.22 eV where it comes nearest: it has 1 S at 1.78 Å, and one S atom has moved 1.6 Å away from it.", "The defect's own relaxation in DD-RSH-CAM gained 0.01 eV at +3, 0.02 eV at +2, 0.02 eV at +1, 0.02 eV at 0 and 0.02 eV at −1.", "The following capture's numbers are only for information, and aren't settled, since one of its two states isn't counted as stable. At a charge of +2 the defect can capture an electron from the conduction-band bottom, which frees 1.44 eV. The atoms then rearrange, by 15.3 amu^½ Å in mass-weighted distance, and give 1.73 eV to phonons, which is more than that, so it gives off no light. Of that relaxation, 0.03 eV is the correction for the cell's size, mostly for the ions' polarisation beyond it. The motion and its forces are only those within the cell. An atom moves by 1.5 Å or more, even to the nearest copy of the final structure. Any error in DD-RSH-CAM's gap passes into these energies. So this capture's relaxation may include a step from one well to another, which one pair of parabolas doesn't describe, and no phonon energy, Huang–Rhys factor, barrier or width is given. This capture is at the level (+2/+1), 1.37 eV above the valence-band top and 1.44 eV below the conduction-band bottom. That isn't among the levels above, since the state at a charge of +2 misses being stable by 0.47 eV where it comes nearest. In that state, with one unpaired electron and 42% of the atoms' spin on one B, it has 3 S at 1.92 Å."]}, "run_times": ["HSE06 single point, with a search for lower states, in our DFT code (48 atoms): 164 s on 8 vCPUs (AMD EPYC).", "HSE06 relaxation, with a search for lower states, in our DFT code, 2 runs (48 to 49 atoms): 53 to 462 s each on 8 vCPUs (AMD EPYC, Intel Xeon).", "HSE06 band edges of the host in our DFT code (4 atoms): 5 s on 16 vCPUs (AMD EPYC).", "HSE06 relaxation of the host's own cell in our DFT code (4 atoms): 7 s on 8 vCPUs (AMD EPYC).", "HSE06 relaxation, with a search for lower states, in our DFT code, 4 runs (49 atoms): 19 to 26 s each on one H200.", "HSE06 relaxation, with a search for lower states, in our DFT code (49 atoms): 16 s on one H100.", "DD-RSH-CAM single point, with a search for lower states, in our DFT code, 2 runs (48 to 49 atoms): 169 to 180 s each on 8 vCPUs (AMD EPYC, Intel Xeon).", "DD-RSH-CAM relaxation, with a search for lower states, in our DFT code, 3 runs (48 to 49 atoms): 79 to 628 s each on 8 vCPUs (AMD EPYC, Intel Xeon).", "DD-RSH-CAM band edges of the host in our DFT code (4 atoms): 6 s on 16 vCPUs (AMD EPYC).", "DD-RSH-CAM relaxation of the host's own cell in our DFT code (4 atoms): 24 s on 8 vCPUs (Intel Xeon).", "DD-RSH-CAM relaxation, with a search for lower states, in our DFT code, 5 runs (49 atoms): 18 to 31 s each on one H200.", "HSE06 single point of a reference in our DFT code (12 atoms): 18 s on 8 vCPUs (AMD EPYC).", "r²SCAN+rVV10 single point, with a search for lower states, in our DFT code, 4 runs (48 to 49 atoms): 30 to 74 s each on 8 vCPUs (AMD EPYC, Intel Xeon).", "r²SCAN+rVV10 single point of a reference in our DFT code (12 atoms): 4 s on 8 vCPUs (AMD EPYC).", "G₀W₀ of the host in our DFT code (4 atoms): 8 s on 16 vCPUs (AMD EPYC).", "G₀W₀ of a doped supercell in our DFT code (49 atoms): 152 s on 16 vCPUs (Intel Xeon)."]}